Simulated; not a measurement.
{"material": "VSi₂ on InAs(110)", "family": "semiconductors under one contact", "design": {"semiconductor": "InAs", "face": "(110)", "contact": "VSi2"}, "name": "VSi₂ on InAs(110)", "semiconductor": "InAs", "semiconductor_face": "(110)", "contact": "VSi2", "contact_structure": "CrSi₂ type", "contact_space_group": "P6_222", "spin": "none, so any magnetic order is left out", "terminating_element": null, "segregated_element": null, "method": "Periodic cells of alternating semiconductor and contact, each with two interfaces and its own orientation of the contact, which takes the strain. The learned potential PET-MAD chose each cell's endings and arrangement. Our DFT code then relaxed all but the semiconductor's middle in r²SCAN (PAW, 480 eV). A barrier joins r²SCAN's Fermi level to the bulk's HSE06 band edges through the electrostatic potential in that middle, with spin–orbit coupling in the valence edge. It and the interface energy are means of the cell's two interfaces. The interface energy is against the bulk semiconductor and the strained contact, whose strain energy is the learned potential's, at the chemical potentials given, which are in the middle of any range that is left free, and against the pure element for any added atoms. That with no reservoir has each cell at the potentials that favour it least, of those that the two crystals allow. A relaxation has settled once its forces are under 0.12 eV/Å and the next step promises under 0.03 eV, or once they are under 0.35 eV/Å and two steps have gained under 0.03 eV.", "check_against_measurements": {"summary": "The calculated electron barriers were compared with 84 published values, for cleanly laid metals and a few silicides on 16 semiconductors, and their difference between two semiconductors under one contact was 0.42 eV off (root mean square), or 0.38 eV without two partly finished cases. Diamond, SiC, GaN and ZnO were then set aside, as their barriers had been 0.6 to 1.2 eV off in separate checks of changing the contact, and on the other eleven it was 0.30 eV off, against 0.58 eV for predicting none, with barriers that were 0.16 eV too low on average, and nearly 0.4 eV on ZnS, ZnTe and CdTe. The difference between two contacts on one III–V crystal was worse than predicting none, and so was that between two nitrides or other such compounds on Si or Ge. On Ge, counting a later comparison, six of the seven contacts that were calculated under 0.35 eV measure 0.49 to 0.60. The ordered alloys, InAs, GaSb, AlSb, AlP, BP, BAs, BeTe, CdSe, the polar faces of CdS, compound contacts on any of these but Si and Ge, hole barriers, interface energies and the effect of changing the face are unchecked.", "properties": {"electron barrier": {"bar": "missed, with an error in a change of 0.42 eV, against a bar of 0.40 and 1.50 for predicting no change, once two partly finished cases are counted", "least_change_taken_as_resolved": "0.45 eV"}}, "failed": {"a barrier's change between two contacts on one III–V crystal": "an error in a change of 0.22 eV, against a bar of 0.40 and 0.17 for predicting no change", "a barrier's change between two nitrides or other such compounds on Si or Ge": "an error in a change of 0.36 eV, against a bar of 0.40 and 0.26 for predicting no change"}}, "notes": ["arsenic's chemical potential is against its layers as r²SCAN relaxed them, which lie much further apart than in grey arsenic", "every interface is clean and at 0 K; the search lets the outer 3 to 4 Å of each crystal mix, which for a reactive metal can take up most or all of the contact, as that may be only 11 Å thick", "the search is short and can miss the lowest arrangement, and the barriers have no image lowering or band bending", "the k-mesh is shifted to leave out the zone's centre, so states at a band's very edge aren't sampled; a negative barrier means that the Fermi level lies in the band, and its size is rough", "VASP supplied the band edges' small steps from the k-mesh to the true extrema, and the spin–orbit shift"], "caution": "Some of these results are doubtful; see the notes after them.", "electron_barrier_eV": -0.65, "hole_barrier_eV": 0.9, "hse06_band_gap_eV": 0.25, "interface_energy_J_per_m2": 1.55, "interface_energy_with_no_reservoir_J_per_m2": 1.8, "values_are": "means over the cells", "cells_without_a_result": 0, "barrier_standard_error_eV": 0.1, "barrier_standard_error_is": "from the 0.14 eV by which such a contact's cells usually scatter", "chemical_potentials_against_the_elements_eV": {"In": -0.39, "As": -0.39, "V": -0.7, "Si": -0.35}, "cells": [{"contact_face": "(10-10)", "contact_strains_percent": [-3.4, -4.7], "area_angstrom2": 52.8, "formula": "As24In24Si40V22", "electron_barrier_eV": -0.74, "hole_barrier_eV": 0.99, "interface_energy_J_per_m2": 1.45, "k_mesh": [4, 4, 1], "largest_force_eV_per_angstrom": 0.053, "relaxation_settled": true, "thickest_mixed_layer_angstrom": 0.0, "contact_atoms": 62, "contact_atoms_over_3.6_angstrom_from_the_semiconductors": 38, "structure_from_the_learned_potential": {"lattice_angstrom": [[4.319, 6.108, 0.0], [-4.319, 6.108, 0.0], [-0.148, 3.06, 39.632]], "species": ["V", "V", "Si", "Si", "Si", "Si", "Si", "Si", "V", "V", "V", "V", "Si", "Si", "As", "As", "In", "In", "In", "In", "As", "As", "As", "As", "In", "In", "In", "As", "In", "As", "In", "As", "In", "As", "In", "As", "In", "As", "In", "As", "In", "As", "In", "As", "In", "As", "In", "As", "In", "As", "In", "In", "As", "As", "As", "As", "In", "In", "In", "In", "As", "As", "Si", "Si", "V", "V", "V", "V", "Si", "Si", "Si", "Si", "Si", "Si", "V", "V", "Si", "Si", "Si", "Si", "Si", "Si", "V", "V", "V", "V", "Si", "Si", "Si", "Si", "Si", "Si", "V", "V", "Si", "Si", "Si", "Si", "Si", "Si", "V", "V", "V", "V", "Si", "Si", "Si", "Si", "Si", "Si"], "cartesian_positions_angstrom": [[1.157, 3.972, -15.853], [1.157, 10.08, -15.853], [-2.062, 8.056, -15.202], [2.257, 8.056, -15.202], [0.046, 12.122, -15.16], [0.046, 6.015, -15.16], [-0.971, 3.983, -14.552], [-0.971, 10.091, -14.552], [2.2, 6.06, -13.892], [-2.119, 6.06, -13.892], [0.055, 8.002, -13.855], [0.056, 1.894, -13.855], [1.256, 3.913, -13.29], [1.256, 10.021, -13.29], [2.266, 8.035, -12.235], [-2.053, 8.035, -12.235], [-0.054, 11.912, -12.005], [-0.054, 5.803, -12.005], [2.173, 9.143, -9.713], [-2.146, 9.144, -9.713], [0.013, 10.689, -9.688], [0.013, 4.581, -9.688], [-2.157, 7.625, -7.58], [2.162, 7.625, -7.58], [4.321, 6.116, -7.521], [0.002, 6.116, -7.521], [-2.16, 9.162, -5.399], [0.0, 10.689, -5.399], [-2.16, 3.054, -5.399], [0.0, 4.581, -5.399], [-4.319, 6.108, -3.239], [-2.16, 7.635, -3.239], [0.0, 6.108, -3.239], [2.16, 7.635, -3.239], [2.16, 3.054, -1.08], [0.0, 10.689, -1.08], [-2.16, 3.054, -1.08], [0.0, 4.581, -1.08], [-4.319, 6.108, 1.08], [-2.16, 7.635, 1.08], [0.0, 6.108, 1.08], [2.16, 7.635, 1.08], [-2.16, 9.162, 3.239], [0.0, 10.689, 3.239], [-2.16, 3.054, 3.239], [0.0, 4.581, 3.239], [-4.319, 6.108, 5.399], [-2.16, 7.635, 5.399], [0.0, 6.108, 5.399], [2.16, 7.635, 5.399], [2.154, 3.066, 7.517], [2.154, 9.174, 7.517], [-0.005, 10.683, 7.583], [-0.005, 4.576, 7.583], [2.151, 7.639, 9.685], [-2.168, 7.639, 9.685], [-0.011, 12.205, 9.714], [-0.011, 6.097, 9.714], [2.203, 8.877, 11.994], [-2.116, 8.876, 11.994], [-0.103, 4.99, 12.233], [-0.103, 11.098, 12.233], [0.91, 6.975, 13.293], [-3.409, 6.975, 13.293], [-2.215, 4.953, 13.858], [2.104, 4.953, 13.858], [-0.038, 3.012, 13.893], [-0.038, 9.12, 13.893], [3.134, 7.043, 14.551], [-1.185, 7.042, 14.55], [2.115, 9.073, 15.16], [-2.204, 9.073, 15.161], [-0.096, 11.115, 15.206], [-0.096, 5.007, 15.206], [1.003, 7.031, 15.856], [-3.316, 7.031, 15.856], [-0.088, 2.966, 16.505], [-0.088, 9.074, 16.505], [2.102, 4.987, 16.506], [-2.217, 4.987, 16.506], [-1.154, 7.032, 17.117], [3.165, 7.032, 17.117], [-0.074, 4.984, 17.838], [-0.074, 11.092, 17.838], [2.087, 9.079, 17.836], [2.087, 2.971, 17.836], [1.007, 7.033, 18.534], [-3.312, 7.033, 18.534], [-2.251, 4.992, 19.163], [2.068, 4.992, 19.163], [-0.055, 2.963, 19.164], [-0.055, 9.071, 19.164], [-1.154, 7.031, 19.818], [3.165, 7.031, 19.818], [2.068, 9.071, 20.47], [2.068, 2.963, 20.47], [-0.055, 4.992, 20.471], [-0.055, 11.1, 20.471], [-3.313, 7.032, 21.1], [1.006, 7.032, 21.1], [-2.232, 4.985, 21.795], [2.086, 4.985, 21.795], [-0.074, 9.079, 21.799], [-0.074, 2.971, 21.799], [-1.152, 7.033, 22.517], [3.167, 7.033, 22.517], [-0.089, 11.096, 23.128], [-0.089, 4.988, 23.128], [2.1, 9.074, 23.129], [-2.219, 9.074, 23.129]]}, "structure_relaxed_in_r2scan": {"lattice_angstrom": [[4.319, 6.108, 0.0], [-4.319, 6.108, 0.0], [-0.167, 3.051, 39.64]], "species": ["V", "V", "Si", "Si", "Si", "Si", "Si", "Si", "V", "V", "V", "V", "Si", "Si", "As", "As", "In", "In", "In", "In", "As", "As", "As", "As", "In", "In", "In", "As", "In", "As", "In", "As", "In", "As", "In", "As", "In", "As", "In", "As", "In", "As", "In", "As", "In", "As", "In", "As", "In", "As", "In", "In", "As", "As", "As", "As", "In", "In", "In", "In", "As", "As", "Si", "Si", "V", "V", "V", "V", "Si", "Si", "Si", "Si", "Si", "Si", "V", "V", "Si", "Si", "Si", "Si", "Si", "Si", "V", "V", "V", "V", "Si", "Si", "Si", "Si", "Si", "Si", "V", "V", "Si", "Si", "Si", "Si", "Si", "Si", "V", "V", "V", "V", "Si", "Si", "Si", "Si", "Si", "Si"], "cartesian_positions_angstrom": [[1.175, 3.982, -15.845], [1.175, 10.09, -15.845], [-2.036, 8.068, -15.21], [2.282, 8.068, -15.21], [0.058, 12.134, -15.166], [0.058, 6.026, -15.166], [-0.962, 3.997, -14.541], [-0.962, 10.105, -14.541], [2.218, 6.101, -13.874], [-2.101, 6.101, -13.874], [0.066, 7.997, -13.846], [0.066, 1.889, -13.846], [1.258, 3.935, -13.303], [1.258, 10.043, -13.303], [2.208, 8.073, -12.222], [-2.111, 8.073, -12.222], [-0.065, 11.884, -11.997], [-0.066, 5.776, -11.997], [2.154, 9.145, -9.742], [-2.165, 9.145, -9.742], [-0.003, 10.684, -9.668], [-0.003, 4.576, -9.668], [-2.16, 7.634, -7.564], [2.159, 7.634, -7.564], [4.318, 6.117, -7.539], [-0.001, 6.117, -7.539], [-2.16, 9.162, -5.399], [0.0, 10.689, -5.399], [-2.16, 3.054, -5.399], [0.0, 4.581, -5.399], [-4.319, 6.108, -3.239], [-2.16, 7.635, -3.239], [0.0, 6.108, -3.239], [2.16, 7.635, -3.239], [2.16, 3.054, -1.08], [0.0, 10.689, -1.08], [-2.16, 3.054, -1.08], [0.0, 4.581, -1.08], [-4.319, 6.108, 1.08], [-2.16, 7.635, 1.08], [0.0, 6.108, 1.08], [2.16, 7.635, 1.08], [-2.16, 9.162, 3.239], [0.0, 10.689, 3.239], [-2.16, 3.054, 3.239], [0.0, 4.581, 3.239], [-4.319, 6.108, 5.399], [-2.16, 7.635, 5.399], [0.0, 6.108, 5.399], [2.16, 7.635, 5.399], [2.161, 3.063, 7.539], [2.161, 9.171, 7.539], [0.001, 10.689, 7.565], [0.001, 4.581, 7.565], [2.168, 7.631, 9.67], [-2.152, 7.631, 9.67], [0.011, 12.201, 9.744], [0.011, 6.093, 9.744], [2.228, 8.836, 11.997], [-2.09, 8.836, 11.997], [-0.041, 5.022, 12.223], [-0.041, 11.13, 12.223], [0.914, 6.989, 13.305], [-3.406, 6.989, 13.305], [-2.215, 4.942, 13.848], [2.104, 4.942, 13.848], [-0.049, 3.048, 13.875], [-0.049, 9.156, 13.875], [3.132, 7.051, 14.542], [-1.187, 7.051, 14.542], [2.113, 9.08, 15.168], [-2.206, 9.08, 15.168], [-0.113, 11.121, 15.213], [-0.113, 5.013, 15.213], [0.996, 7.035, 15.846], [-3.323, 7.035, 15.846], [-0.091, 2.973, 16.488], [-0.091, 9.081, 16.488], [2.091, 4.991, 16.488], [-2.228, 4.991, 16.488], [-1.16, 7.036, 17.121], [3.159, 7.036, 17.121], [-0.082, 4.987, 17.83], [-0.082, 11.095, 17.83], [2.083, 9.085, 17.826], [2.083, 2.977, 17.826], [1.002, 7.034, 18.534], [-3.317, 7.034, 18.534], [-2.254, 4.988, 19.166], [2.065, 4.988, 19.166], [-0.061, 2.973, 19.168], [-0.061, 9.081, 19.168], [-1.157, 7.032, 19.821], [3.162, 7.032, 19.821], [2.066, 9.081, 20.474], [2.066, 2.973, 20.474], [-0.06, 4.988, 20.476], [-0.06, 11.096, 20.476], [-3.316, 7.034, 21.107], [1.003, 7.034, 21.107], [-2.233, 4.986, 21.812], [2.086, 4.986, 21.812], [-0.078, 9.084, 21.816], [-0.078, 2.976, 21.816], [-1.154, 7.035, 22.521], [3.165, 7.035, 22.521], [-0.087, 11.097, 23.155], [-0.087, 4.989, 23.155], [2.095, 9.08, 23.154], [-2.224, 9.08, 23.154]]}}, {"contact_face": "(10-10)", "contact_strains_percent": [-3.4, -4.7], "area_angstrom2": 79.1, "formula": "As42In43Si59V33", "electron_barrier_eV": -0.57, "hole_barrier_eV": 0.82, "interface_energy_J_per_m2": 1.65, "rough_electron_barriers_at_the_semiconductors_upper_and_lower_faces_from_the_field_in_its_middle_eV": [-0.66, -0.48], "k_mesh": [4, 4, 1], "largest_force_eV_per_angstrom": 0.051, "relaxation_settled": true, "thickest_mixed_layer_angstrom": 0.0, "contact_atoms": 92, "contact_atoms_over_3.6_angstrom_from_the_semiconductors": 56, "structure_from_the_learned_potential": {"lattice_angstrom": [[4.319, 6.108, 0.0], [-8.638, 6.108, 0.0], [-0.615, -4.089, 44.148]], "species": ["V", "V", "V", "Si", "Si", "Si", "Si", "Si", "Si", "Si", "Si", "Si", "V", "V", "V", "V", "V", "V", "Si", "Si", "As", "As", "As", "In", "In", "In", "In", "As", "In", "As", "In", "In", "As", "As", "As", "In", "In", "In", "As", "As", "As", "In", "In", "In", "As", "In", "As", "In", "As", "In", "As", "In", "As", "In", "As", "In", "As", "In", "As", "In", "As", "In", "As", "In", "As", "In", "As", "In", "As", "In", "As", "In", "As", "In", "As", "In", "As", "In", "As", "In", "As", "As", "In", "As", "In", "In", "As", "In", "As", "In", "In", "As", "As", "As", "As", "In", "As", "In", "In", "In", "In", "In", "As", "As", "As", "Si", "Si", "Si", "V", "V", "V", "V", "V", "V", "Si", "Si", "Si", "Si", "Si", "Si", "Si", "Si", "Si", "V", "V", "V", "Si", "Si", "Si", "Si", "Si", "Si", "Si", "Si", "Si", "V", "V", "V", "V", "V", "V", "Si", "Si", "Si", "Si", "Si", "Si", "Si", "Si", "Si", "V", "V", "V", "Si", "Si", "Si", "Si", "Si", "Si", "Si", "Si", "Si", "V", "V", "V", "V", "V", "V", "Si", "Si", "Si", "Si", "Si", "Si", "Si", "Si", "Si"], "cartesian_positions_angstrom": [[-6.994, 7.919, -18.164], [-1.239, 9.97, -18.165], [0.212, 5.904, -18.081], [-4.006, 5.598, -17.56], [-8.55, 6.193, -17.508], [-1.312, 4.163, -17.448], [-2.776, 8.239, -17.458], [1.756, 7.64, -17.444], [-5.447, 9.638, -17.419], [-6.274, 5.876, -16.939], [-0.512, 7.995, -16.817], [0.928, 3.822, -16.801], [-3.241, 3.646, -16.23], [-2.114, 6.186, -16.228], [-4.682, 7.56, -16.196], [-0.639, 2.078, -16.179], [2.501, 5.588, -16.159], [-3.534, 10.293, -16.159], [-7.0, 7.773, -15.57], [-5.508, 3.988, -15.542], [0.172, 5.987, -15.38], [-8.553, 6.085, -14.597], [-3.943, 5.609, -14.562], [-2.68, 8.308, -14.285], [-2.74, 1.99, -14.179], [-5.541, 9.507, -14.153], [-0.258, 3.69, -13.935], [-6.324, 7.943, -11.945], [0.107, 0.293, -11.871], [-2.02, 7.565, -11.861], [-4.29, 6.204, -11.839], [-0.113, 5.67, -11.808], [1.966, 7.366, -11.706], [-4.248, 10.789, -9.823], [-4.334, 4.594, -9.763], [-2.158, 9.186, -9.749], [-6.4, 9.239, -9.663], [-2.267, 2.966, -9.656], [-0.064, 4.413, -9.55], [-2.17, 7.661, -7.591], [-6.439, 7.651, -7.566], [-8.599, 6.117, -7.563], [-4.307, 6.107, -7.553], [-0.046, 6.106, -7.52], [2.138, 7.568, -7.521], [-2.16, 9.162, -5.399], [-4.319, 4.581, -5.399], [-6.478, 9.162, -5.399], [-4.319, 10.689, -5.399], [-2.16, 3.054, -5.399], [0.0, 4.581, -5.399], [-4.319, 6.108, -3.239], [-2.16, 7.635, -3.239], [-8.638, 6.108, -3.239], [-6.478, 7.635, -3.239], [0.0, 6.108, -3.239], [-2.16, 1.527, -3.239], [-2.16, 9.162, -1.08], [-4.319, 4.581, -1.08], [-6.478, 9.162, -1.08], [-4.319, 10.689, -1.08], [-2.16, 3.054, -1.08], [0.0, 4.581, -1.08], [-4.319, 6.108, 1.08], [-2.16, 7.635, 1.08], [-8.638, 6.108, 1.08], [-6.478, 7.635, 1.08], [0.0, 6.108, 1.08], [-2.16, 1.527, 1.08], [-2.16, 9.162, 3.239], [-4.319, 4.581, 3.239], [-6.478, 9.162, 3.239], [-4.319, 10.689, 3.239], [-2.16, 3.054, 3.239], [0.0, 4.581, 3.239], [-4.319, 6.108, 5.399], [-2.16, 7.635, 5.399], [-8.638, 6.108, 5.399], [-6.478, 7.635, 5.399], [0.0, 6.108, 5.399], [-2.16, 1.527, 5.399], [-4.268, 4.586, 7.536], [2.101, 3.045, 7.534], [-4.356, 10.632, 7.549], [-2.127, 9.195, 7.544], [-2.145, 3.024, 7.567], [-0.023, 4.594, 7.582], [-4.223, 6.27, 9.533], [-6.567, 7.457, 9.591], [4.201, 5.987, 9.719], [-0.008, 6.11, 9.73], [2.137, 7.631, 9.802], [-2.063, 7.762, 9.803], [-4.202, 4.928, 11.751], [-4.452, 10.398, 11.806], [-6.603, 8.773, 11.806], [0.037, 4.452, 11.833], [-1.99, 9.446, 11.883], [-2.252, 3.136, 11.892], [-4.129, 6.286, 14.058], [0.396, 5.428, 14.227], [-5.327, 10.789, 14.235], [-6.756, 7.589, 14.38], [-2.634, 2.225, 14.48], [-1.102, 9.489, 14.557], [-0.393, 1.833, 15.43], [-1.901, 5.897, 15.436], [-3.257, 9.878, 15.529], [-4.916, 8.249, 16.068], [-3.461, 4.125, 16.073], [-6.038, 5.544, 16.074], [-0.238, 7.6, 16.076], [1.23, 3.459, 16.121], [2.311, 6.284, 16.13], [-1.112, 3.86, 16.732], [-4.011, 11.982, 16.754], [-2.572, 7.895, 16.787], [-4.145, 6.222, 17.324], [0.446, 5.514, 17.368], [-5.562, 10.318, 17.378], [-6.766, 7.539, 17.417], [-1.0, 9.578, 17.431], [-2.692, 2.19, 17.433], [-1.85, 5.876, 18.048], [-0.409, 1.808, 18.064], [-3.284, 9.945, 18.081], [-0.284, 7.578, 18.725], [-6.04, 5.557, 18.709], [1.163, 3.523, 18.706], [2.352, 6.199, 18.718], [-3.406, 4.177, 18.723], [-4.842, 8.227, 18.713], [-1.12, 3.842, 19.317], [-2.566, 7.907, 19.334], [-4.004, 11.985, 19.331], [-2.696, 2.144, 20.047], [-4.14, 6.21, 20.046], [-5.575, 10.283, 20.05], [-0.997, 9.612, 20.05], [-6.753, 7.577, 20.047], [0.443, 5.539, 20.048], [-0.406, 1.807, 20.747], [-1.847, 5.874, 20.743], [-3.288, 9.949, 20.751], [-3.416, 4.197, 21.374], [-4.856, 8.265, 21.374], [2.344, 6.232, 21.372], [-0.276, 7.556, 21.375], [-6.038, 5.524, 21.376], [1.163, 3.486, 21.374], [-1.126, 3.841, 22.032], [-2.568, 7.912, 22.03], [-4.008, 11.985, 22.036], [-1.01, 9.632, 22.68], [-6.771, 7.593, 22.686], [0.435, 5.556, 22.679], [-2.675, 2.126, 22.682], [-4.124, 6.196, 22.687], [-5.562, 10.268, 22.685], [-1.841, 5.874, 23.308], [-3.288, 9.948, 23.318], [-0.403, 1.807, 23.324], [-3.413, 4.177, 24.007], [-4.866, 8.242, 24.012], [2.348, 6.21, 24.003], [-6.044, 5.542, 24.012], [1.161, 3.507, 24.015], [-0.274, 7.582, 23.995], [-1.12, 3.846, 24.747], [-2.57, 7.908, 24.707], [-4.014, 11.986, 24.756], [-4.15, 6.213, 25.345], [-5.585, 10.294, 25.347], [-2.681, 2.153, 25.328], [-0.998, 9.614, 25.333], [-6.768, 7.558, 25.354], [0.458, 5.536, 25.343]]}, "structure_relaxed_in_r2scan": {"lattice_angstrom": [[4.319, 6.108, 0.0], [-8.638, 6.108, 0.0], [-0.604, -4.121, 44.176]], "species": ["V", "V", "V", "Si", "Si", "Si", "Si", "Si", "Si", "Si", "Si", "Si", "V", "V", "V", "V", "V", "V", "Si", "Si", "As", "As", "As", "In", "In", "In", "In", "As", "In", "As", "In", "In", "As", "As", "As", "In", "In", "In", "As", "As", "As", "In", "In", "In", "As", "In", "As", "In", "As", "In", "As", "In", "As", "In", "As", "In", "As", "In", "As", "In", "As", "In", "As", "In", "As", "In", "As", "In", "As", "In", "As", "In", "As", "In", "As", "In", "As", "In", "As", "In", "As", "As", "In", "As", "In", "In", "As", "In", "As", "In", "In", "As", "As", "As", "As", "In", "As", "In", "In", "In", "In", "In", "As", "As", "As", "Si", "Si", "Si", "V", "V", "V", "V", "V", "V", "Si", "Si", "Si", "Si", "Si", "Si", "Si", "Si", "Si", "V", "V", "V", "Si", "Si", "Si", "Si", "Si", "Si", "Si", "Si", "Si", "V", "V", "V", "V", "V", "V", "Si", "Si", "Si", "Si", "Si", "Si", "Si", "Si", "Si", "V", "V", "V", "Si", "Si", "Si", "Si", "Si", "Si", "Si", "Si", "Si", "V", "V", "V", "V", "V", "V", "Si", "Si", "Si", "Si", "Si", "Si", "Si", "Si", "Si"], "cartesian_positions_angstrom": [[-7.007, 7.954, -18.152], [-1.247, 9.998, -18.17], [0.199, 5.934, -18.117], [-4.037, 5.646, -17.576], [-8.546, 6.2, -17.521], [-1.323, 4.18, -17.444], [-2.773, 8.25, -17.47], [1.734, 7.683, -17.448], [-5.472, 9.68, -17.418], [-6.28, 5.897, -16.882], [-0.526, 8.01, -16.823], [0.913, 3.877, -16.842], [-3.273, 3.689, -16.251], [-2.141, 6.198, -16.232], [-4.682, 7.615, -16.208], [-0.632, 2.09, -16.193], [2.5, 5.639, -16.154], [-3.544, 10.284, -16.172], [-6.997, 7.826, -15.543], [-5.525, 3.958, -15.522], [0.151, 6.024, -15.353], [-8.53, 6.097, -14.613], [-3.972, 5.611, -14.582], [-2.724, 8.346, -14.239], [-2.702, 2.022, -14.219], [-5.525, 9.525, -14.085], [-0.125, 3.704, -13.927], [-6.328, 7.896, -11.939], [0.086, 0.276, -11.918], [-2.043, 7.522, -11.854], [-4.314, 6.155, -11.872], [-0.071, 5.675, -11.838], [1.971, 7.397, -11.734], [-4.252, 10.788, -9.819], [-4.338, 4.565, -9.751], [-2.176, 9.16, -9.765], [-6.395, 9.221, -9.683], [-2.245, 2.969, -9.686], [-0.05, 4.426, -9.545], [-2.172, 7.653, -7.58], [-6.44, 7.648, -7.556], [-8.601, 6.11, -7.582], [-4.312, 6.093, -7.575], [-0.037, 6.105, -7.536], [2.144, 7.582, -7.524], [-2.16, 9.162, -5.399], [-4.319, 4.581, -5.399], [-6.478, 9.162, -5.399], [-4.319, 10.689, -5.399], [-2.16, 3.054, -5.399], [0.0, 4.581, -5.399], [-4.319, 6.108, -3.239], [-2.16, 7.635, -3.239], [-8.638, 6.108, -3.239], [-6.478, 7.635, -3.239], [0.0, 6.108, -3.239], [-2.16, 1.527, -3.239], [-2.16, 9.162, -1.08], [-4.319, 4.581, -1.08], [-6.478, 9.162, -1.08], [-4.319, 10.689, -1.08], [-2.16, 3.054, -1.08], [0.0, 4.581, -1.08], [-4.319, 6.108, 1.08], [-2.16, 7.635, 1.08], [-8.638, 6.108, 1.08], [-6.478, 7.635, 1.08], [0.0, 6.108, 1.08], [-2.16, 1.527, 1.08], [-2.16, 9.162, 3.239], [-4.319, 4.581, 3.239], [-6.478, 9.162, 3.239], [-4.319, 10.689, 3.239], [-2.16, 3.054, 3.239], [0.0, 4.581, 3.239], [-4.319, 6.108, 5.399], [-2.16, 7.635, 5.399], [-8.638, 6.108, 5.399], [-6.478, 7.635, 5.399], [0.0, 6.108, 5.399], [-2.16, 1.527, 5.399], [-4.27, 4.593, 7.531], [2.113, 3.038, 7.56], [-4.347, 10.642, 7.544], [-2.122, 9.187, 7.567], [-2.148, 3.022, 7.581], [-0.016, 4.591, 7.569], [-4.203, 6.247, 9.57], [-6.541, 7.469, 9.608], [4.208, 6.013, 9.72], [-0.003, 6.102, 9.736], [2.136, 7.648, 9.797], [-2.058, 7.765, 9.802], [-4.225, 4.905, 11.77], [-4.442, 10.416, 11.762], [-6.595, 8.778, 11.861], [0.044, 4.453, 11.822], [-2.003, 9.394, 11.965], [-2.253, 3.139, 11.934], [-4.064, 6.353, 14.022], [0.402, 5.415, 14.224], [-5.189, 11.057, 14.155], [-6.768, 7.58, 14.355], [-2.617, 2.234, 14.478], [-1.166, 9.461, 14.575], [-0.392, 1.837, 15.377], [-1.897, 5.882, 15.422], [-3.29, 9.874, 15.528], [-4.956, 8.239, 16.05], [-3.501, 4.121, 16.052], [-6.044, 5.521, 16.064], [-0.211, 7.595, 16.076], [1.233, 3.445, 16.13], [2.307, 6.292, 16.147], [-1.119, 3.866, 16.671], [-4.012, 11.968, 16.774], [-2.581, 7.89, 16.772], [-4.158, 6.227, 17.316], [0.439, 5.495, 17.37], [-5.564, 10.317, 17.368], [-6.764, 7.507, 17.42], [-1.01, 9.563, 17.428], [-2.697, 2.215, 17.436], [-1.86, 5.871, 18.036], [-0.409, 1.803, 18.007], [-3.287, 9.946, 18.089], [-0.281, 7.563, 18.703], [-6.038, 5.547, 18.7], [1.165, 3.518, 18.687], [2.339, 6.195, 18.7], [-3.424, 4.183, 18.704], [-4.85, 8.224, 18.69], [-1.13, 3.84, 19.298], [-2.57, 7.9, 19.336], [-4.008, 11.988, 19.337], [-2.698, 2.144, 20.042], [-4.145, 6.21, 20.046], [-5.575, 10.283, 20.046], [-1.001, 9.607, 20.043], [-6.754, 7.572, 20.045], [0.439, 5.532, 20.046], [-0.41, 1.806, 20.749], [-1.85, 5.871, 20.743], [-3.29, 9.946, 20.752], [-3.422, 4.192, 21.38], [-4.861, 8.264, 21.38], [2.337, 6.229, 21.375], [-0.277, 7.554, 21.377], [-6.036, 5.523, 21.384], [1.166, 3.484, 21.374], [-1.127, 3.839, 22.032], [-2.569, 7.908, 22.031], [-4.01, 11.984, 22.04], [-1.011, 9.63, 22.69], [-6.768, 7.594, 22.694], [0.438, 5.556, 22.687], [-2.687, 2.12, 22.686], [-4.132, 6.191, 22.692], [-5.571, 10.262, 22.692], [-1.845, 5.873, 23.313], [-3.293, 9.945, 23.328], [-0.408, 1.806, 23.322], [-3.412, 4.172, 24.024], [-4.863, 8.237, 24.04], [2.35, 6.207, 24.018], [-6.046, 5.543, 24.028], [1.158, 3.508, 24.028], [-0.279, 7.58, 24.021], [-1.122, 3.841, 24.759], [-2.571, 7.907, 24.737], [-4.012, 11.984, 24.765], [-4.15, 6.199, 25.376], [-5.591, 10.29, 25.381], [-2.684, 2.139, 25.364], [-0.998, 9.626, 25.364], [-6.768, 7.564, 25.388], [0.462, 5.535, 25.369]]}}], "notes_on_the_results": {"notes": ["at electron barriers under 0.11 eV the Fermi level is inside r²SCAN's own conduction band, whose electrons may hold the barrier up", "the search could add or remove atoms at the chemical potentials given, as if from a reservoir, and the interface energy includes what that gained; had the two crystals been their only source, with pure elements left over, the same cells would give 1.80 J/m², or less if those elements reacted in turn"]}, "run_times": ["structure search with the learned potential PET-MAD, 2 runs (110 to 177 atoms): 820 to 1,102 s each on 16 vCPUs (AMD EPYC).", "r²SCAN relaxation in our DFT code, 2 runs (110 to 177 atoms): 95 to 655 s each on 16 vCPUs (Intel Xeon).", "r²SCAN single point in our DFT code (110 atoms): 284 s on 16 vCPUs (AMD EPYC).", "r²SCAN single point in our DFT code (177 atoms): 338 s on 60 vCPUs (Intel Xeon)."]}